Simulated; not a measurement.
{"formula": "Sr2Cu2Zn3", "space_group": "C2/m", "property": "plasma frequency and Fermi velocity", "method": {"name": "r²SCAN", "program": "The DFT code and BoltzTraP2 26.3.1", "known_error": "In our tests on 28 metals, its plasma frequencies missed the measured ones by 13% in the median and were mostly too high, most of all in the magnets Fe and FeSn, at 1.7 and 2.6 times the measured."}, "notes": ["BoltzTraP2 interpolated the bands from 1024 irreducible k-points. The sums over the Fermi surface are at 300 K, without spin–orbit coupling. The plasma frequency is Drude's, unscreened. All electrons are taken to have one mean free path λ, which isn't calculated. Correlations that make electrons heavier are left out."], "structure": {"cell": {"a": 11.123, "b": 4.098, "c": 7.48, "beta": 120.49}, "sites": [["Sr", "4i", 0.3675, 0, 0.2404], ["Cu", "4i", 0.3746, 0, 0.8031], ["Zn", "2a", 0, 0, 0], ["Zn", "4i", 0.1607, 0, 0.4261]], "relaxed_in": "r²SCAN", "starting_structure": "a calculated one from the Alexandria database"}, "values": {"plasma_frequency_eV": 4.82, "rms_fermi_velocity_1e5_m_per_s": 6.11, "resistivity_times_mean_free_path_1e-16_ohm_m2": 14.3, "lowest_plasma_frequency_eV": 3.7, "highest_plasma_frequency_eV": 5.53, "resistivity_times_mean_free_path_along_best_axis_1e-16_ohm_m2": 11.3, "resistivity_times_mean_free_path_along_worst_axis_1e-16_ohm_m2": 19.6}, "ground_state": {"method": "r²SCAN", "program": "dft", "energy_above_hull_meV_per_atom": 27, "magnetic_order": "none"}, "notes_on_the_results": {"notes": ["The plasma frequency is 5.53 eV along b, 5.03 at 13° from the normal to the ab plane and 3.70 at 13° from a, with a root mean square of 4.82. On their own k-mesh, these sums have 0.50 states per eV and atom at the Fermi level.", "The resistivity times λ is 11.3 × 10⁻¹⁶ Ω m² along b, 14.3 at 8° from the normal to the ab plane and 19.6 at 8° from a, with a harmonic mean of 14.3."]}, "run_times": {"this_property": ["r²SCAN single point with band energies, 5 runs (7 atoms, 288 k-points): from 8 s (bands at 144 k-points) to 16 s (bands at 1,024 k-points) on 16 vCPUs (AMD EPYC), summing to 58 s.", "BoltzTraP2, band interpolation and Boltzmann transport, 3 runs (7 atoms, 5 bands): from 9 s (144 irreducible k-points) to 9 s (1,024 irreducible k-points) on 4 vCPUs (AMD EPYC), summing to 27 s.", "Together these used 17 vCPU-minutes."]}}